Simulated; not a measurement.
{"formula": "Y3Ni8In", "space_group": "R3m", "property": "orbital make-up of the electronic states", "method": {"name": "r²SCAN, with Löwdin's projections of the states", "program": "our DFT code", "known_error": "In our tests on 61 crystals, our DFT code and VASP agreed within 0.05 eV on a centre and 1 point on a share nine times in ten, but another choice of orbitals often changes a share by 10 to 60% of itself, and typically moves a centre by 0.1 eV, or by 0.3 for an early metal's d and 0.7 for a metal's p."}, "notes": ["Our DFT code projects the states on free atoms' orbitals, made orthogonal by Löwdin's method, and our own script averages over energy, so counts and shares are approximate.", "A shell's centre is the mean energy of the middle 80% of its filled states, over all its element's atoms, and its marks are the means around their 10% and 90% points. Its count includes its share of the bonds, so a formally empty shell has one too.", "Energies are from the Fermi level, and states are counted down to −12 eV, or −17 for Y 4d, In 5s and In 5p. A shell may have gaps between its marks, so its centre is a mean and needn't be a level. Weight in a distant band can pull a mark far out, and the centre too.", "Densities of states are of both spins, and are converged to about 5%, except beside narrow peaks and in dips. Those at the Fermi level are averaged over about 0.1 eV, so beside a steep edge they take in its tail.", "The rest of the states lies in shells that aren't named, such as most elements' outer s, or in no orbital, as between the atoms. Most metals' empty p shells aren't projected on, so their neighbours' counts and shares take in part of that weight.", "The d shell of Y is wide enough to take in part of the neighbours' states, so its weight in the filled states and at the Fermi level can be too high.", "These states are calculated without spin–orbit coupling, which would split In 5p."], "structure": {"cell": {"a": 4.987, "c": 24.52}, "sites": [["Y", "3a", 0, 0, 0], ["Y", "3a", 0, 0, 0.1272], ["Y", "3a", 0, 0, 0.5084], ["Ni", "3a", 0, 0, 0.3156], ["Ni", "3a", 0, 0, 0.8156], ["Ni", "9b", 0.1674, 0.8326, 0.3989], ["Ni", "9b", 0.1678, 0.8322, 0.8997], ["In", "3a", 0, 0, 0.631]], "relaxed_in": "r²SCAN", "starting_structure": "a calculated one from the Alexandria database"}, "values": {"filled_shells": {"Y 4d": {"electrons_per_atom": 2.4, "centre_eV": -2.67, "lower_mark_eV": -4.9, "upper_mark_eV": -0.8}, "Ni 3d": {"electrons_per_atom": 8.9, "centre_eV": -1.87, "lower_mark_eV": -3.2, "upper_mark_eV": -0.7}, "In 5s": {"electrons_per_atom": 1.2, "centre_eV": -6.48, "lower_mark_eV": -8.2, "upper_mark_eV": -2.0}, "In 5p": {"electrons_per_atom": 2.3, "centre_eV": -3.55, "lower_mark_eV": -5.8, "upper_mark_eV": -1.2}}, "states_at_the_fermi_level_per_eV_per_atom": 0.72, "mean_states_per_eV_per_atom_in_ranges_from_the_fermi_level": {"−1.5 to 0 eV": 1.66, "−0.3 to 0 eV": 0.82, "0 to 0.3 eV": 0.68, "0 to 1.5 eV": 0.58}, "shares_at_the_fermi_level_percent": {"Ni 3d": 63, "Y 4d": 14, "In 5p": 6, "In 5s": 1, "the rest": 16}, "states_at_the_fermi_level_per_eV_per_atom_of_its_element": {"Y 4d": 0.41, "Ni 3d": 0.68, "In 5s": 0.055, "In 5p": 0.55}}, "ground_state": {"method": "r²SCAN", "program": "our DFT code", "energy_above_hull_meV_per_atom": 26, "magnetic_order": "none"}, "notes_on_the_results": {"notes": ["Within 1.5 eV of the Fermi level the density of states, per eV and atom and averaged over about 0.1 eV, is highest (3.34) at −1.10 eV. It stays above half of that from −2.68 to −0.68 eV, which reaches beyond those 1.5 eV. Within 1.5 eV of the Fermi level it is lowest (0.36) at +0.70 eV."]}, "run_times": {"this_property": ["Our DFT code, r²SCAN single point with density of states (12 atoms, 8×8×8 k-mesh, 16×16×16 k-mesh for the density of states): 98 s on 16 vCPUs (AMD EPYC)."]}}